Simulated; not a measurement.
{"formula": "Ba2BiTaO6", "space_group": "C2/m", "property": "point defect", "of": {"defect": "Sn on Bi's site"}, "method": {"name": "DD-RSH-CAM supercell at one k-point, with the atoms held where r²SCAN left them after a search in PBEsol, and corrected for its size", "program": "VASP 6.6.1, with our DFT code for the band gap and the permittivities, and pydefect 0.10.1 for the correction", "known_error": "Seventeen donors' levels were 0.19 eV from measured ones on average, but the six deeper than 0.1 eV were 0.4 off and the worst 1.7."}, "notes": ["Charges from +1 to −1 were calculated, in a supercell of 60 atoms whose images lie 10.5 Å apart. There, at one mean-value k-point, away from Γ, VASP relaxed nine defect structures with PBEsol, and then, with r²SCAN, the best at each charge that the defect held. A relaxation stops, often at its first step in the second functional, once it is predicted to gain under 4 meV more in the first or 8 meV in the second, and that gain is counted. One that runs out of steps may have up to 50 meV left. The size correction (after Kumagai and Oba) uses a static permittivity of 86 to 122 by axis.", "Only the nearest neighbours are listed, so longer bonds may be left out.", "The remaining notes are on the crystal's structure and ground state.", "With spin–orbit coupling a gap in r²SCAN is usually too narrow, so it needn't be nearer the real one than the gap without."], "caution": "Some of these results are doubtful; see the notes after them.", "values": {"host_band_gap_eV": 4.22, "stable_charges": [1, -1], "transition_levels": [{"charges": "+1/-1", "above_valence_band_eV": 3.0, "below_conduction_band_eV": 1.23}]}, "structure": {"cell": {"a": 10.462, "b": 6.046, "c": 6.11, "beta": 125.29}, "sites": [["Ba", "4i", 0.2488, 0, 0.7442], ["Bi", "2a", 0, 0, 0], ["Ta", "2d", 0, 0.5, 0.5], ["O", "4i", 0.2712, 0, 0.2073], ["O", "8j", 0.0347, 0.2678, 0.3073]], "relaxed_in": "r²SCAN", "starting_structure": "a calculated one from the Materials Project"}, "ground_state": {"method": "r²SCAN", "program": "our DFT code", "energy_above_hull_meV_per_atom": 10, "magnetic_order": "none"}, "notes_on_the_results": {"notes": ["The perfect crystal gains by a distortion that a defect or a carrier set off in another calculation, so it is probably unstable at 0 K, and these numbers are for the undistorted form.", "VASP then ran DD-RSH-CAM on four of the defect's structures and on the perfect cell, with the atoms held. Those are the states that were stable in r²SCAN or might become so, and the hybrid hasn't tested any other charge. The valence-band top is the perfect cell's highest level, moved by r²SCAN's step from its k-point to the true top, and the gap of 4.2 eV is DD-RSH-CAM's by our DFT code. These values leave out spin–orbit coupling, which narrows the ground state's gap by 0.59 eV. DD-RSH-CAM's share of exact exchange falls from 100% at short range to 20% at long range, which is the inverse of the crystal's electronic permittivity, and is half way between at 0.4 Å. Where a band edge is made of d levels whose shell isn't full, DD-RSH-CAM's gap can be far too wide: by 1 to 3 eV in the monoxides from MnO to NiO (Liu et al., 2020, J. Phys.: Condens. Matter 32, 015502). In our tests it is 0.7 eV too wide in TiO₂, whose shell is empty, and in LiCoO₂, whose cobalt has no moment, it is 6.5 eV where HSE06 gives 4.2.", "As the Fermi level rises through the gap, the defect's charge goes from +1 to −1. (+1/−1) lies 3.00 eV above the valence-band top and 1.23 eV below the conduction-band bottom. It takes more than one electron at once (negative U), and there the charge 0 lies 0.76 eV higher.", "Counting from the valence-band top, the study from r²SCAN's energies, in HSE06's gap of 3.5 eV, has (+1/−1) at 2.55 eV. That puts (+1/−1) 0.98 eV below HSE06's conduction-band bottom.", "At a charge of −1, it has 6 O at 2.39 to 2.43 Å, where Bi had 6 O at 2.34 Å. At a charge of +1, it has 6 O at 2.12 Å, where Bi had 6 O at 2.34 Å.", "The remaining notes are on the crystal's structure and ground state.", "Without spin–orbit coupling, a wide gap in r²SCAN of an oxide of Bi is typically within about 10% of the measured edge of absorption."]}, "run_times": {"this_property": ["Our DFT code, r²SCAN DFPT permittivity and Born charges with their ground state (10 atoms, 105 k-points, further k-points of its own for the field's response): 17 s on 16 vCPUs (Intel Xeon).", "Our DFT code, RPA@r²SCAN dielectric matrix at one q-point with its ground state (10 atoms, 4 k-points, 658 empty bands, 150 eV screening cutoff): 10 s on 16 vCPUs (AMD EPYC).", "Our DFT code, DD-RSH-CAM single point (10 atoms, 4×4×4 k-mesh): 36 s on 16 vCPUs (AMD EPYC).", "Our DFT code, DD-RSH-CAM's screened stand-in single point with band energies (10 atoms, 4×4×4 k-mesh, bands at 1 k-point): 47 s on 16 vCPUs (AMD EPYC).", "Our DFT code, r²SCAN single point (10 atoms, 4×4×4 k-mesh): 7 s on 4 vCPUs (AMD EPYC).", "Our DFT code, HSE06 single point with band energies (10 atoms, 4×4×4 k-mesh, bands at 1 k-point): 62 s on 16 vCPUs (AMD EPYC).", "Our DFT code, r²SCAN single point with band energies (10 atoms, 5×5×5 k-mesh, bands at 4 k-points): 13 s on 4 vCPUs (AMD EPYC).", "Our DFT code, r²SCAN DFPT Γ-point phonons, permittivity and Born charges with their ground state (10 atoms, 105 k-points, further k-points of its own for the field's response): 30 s on 16 vCPUs (AMD EPYC).", "Our DFT code, r²SCAN DFPT Γ-point phonons with their ground state (10 atoms, 7×7×7 k-mesh): 33 s on 16 vCPUs (AMD EPYC).", "pydefect, finite-size charge corrections, 15 runs: 2 s each on 4 vCPUs, summing to 30 s.", "Its runs, timed or not, include those on the perfect crystal, and the semilocal search for the defect's structures."]}}